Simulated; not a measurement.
{"formula": "MgAl2O4", "space_group": "R3m", "property": "relaxed structure and formation energy", "method": {"name": "r²SCAN", "program": "dft", "known_error": "On oxides and halides in our tests, it missed measured formation enthalpies by 0.07 eV per atom and volumes by 1% on average. Its competing phases and elements may have used any of our builds. Put on one zero, their energies agreed within 0.13 meV per atom in nine of ten, but about one magnetic run in fifty ended in another state."}, "notes": ["A learned potential took the relaxation's first steps, and DFT finished it. No distortion of lower symmetry was looked for, except any that an order of spins or orbitals brings, so the crystal may be unstable against one.", "The hull is built from a list of measured and predicted phases of these elements, in the same method. Most of those were relaxed by a learned potential and then loosely by DFT, which in a few left the potential's cell as it was.", "A label such as Mg1 counts that element's sites, in the structure's order.", "The formation energy is relative to hcp Mg, fcc Al and O₂ molecules.", "The relaxed crystal is itself among the listed phases, one from the Materials Project.", "The gap in r²SCAN is typically 20 to 30% too narrow, by our tests."], "values": {"formation_energy_eV_per_atom": -3.247, "energy_above_hull_meV_per_atom": 7, "cohesive_energy_eV_per_atom": 6.14, "band_gap_eV": 5.66, "gap_is_direct": true, "least_direct_gap_eV": 5.66, "density_g_per_cm3": 3.58, "volume_Å3_per_atom": 9.43, "magnetic_order": "none", "dimensions_of_bonding": 3, "is_polar": true, "nearest_neighbours_Å": {"Al–O": 1.81, "Mg–O": 1.91}, "neighbours": {"Mg1, Mg3, Mg6, Mg7 and Mg8": "4 O at 1.93 to 1.98 Å [MgO₄ tetrahedron]", "Mg2 and Mg4": "4 O at 1.91 to 1.99 Å [MgO₄ tetrahedron]", "Mg5": "6 O (3 at 1.99 and 3 at 2.09 Å) [MgO₆ octahedron, angles 83 to 97°]", "Al1, Al2, Al4, Al5, Al6, Al7 and Al8": "6 O at 1.87 to 2.04 Å [AlO₆ octahedron, angles 82 to 98°]", "Al3": "4 O at 1.81 Å [AlO₄ tetrahedron]", "O1, O2, O3, O4, O5, O7, O8, O9, O10, O11, O12, O14, O15 and O16": "3 Al at 1.81 to 1.96 Å and 1 Mg at 1.91 to 2.09 Å", "O6": "4 Al (1 at 1.81 and 3 at 2.04 Å)", "O13": "2 Al at 1.87 Å and 2 Mg at 1.91 and 1.99 Å"}, "shortest_distances_of_other_pairs_Å": {"Al–Al": 2.81, "Mg–Al": 2.82, "Mg–Mg": 3.35}, "lowest_mixture_of_other_formulas": [{"formula": "Mg3Al14O24", "space_group": "Cm", "share_of_atoms": 0.837, "formation_energy_eV_per_atom": -3.26, "structure_is_from": "the Materials Project"}, {"formula": "MgO", "space_group": "Fm-3m", "share_of_atoms": 0.163, "formation_energy_eV_per_atom": -2.973, "structure_is_from": "the Materials Project"}], "energy_above_that_mixture_meV_per_atom": -34}, "measured": ["Measured on MgAl2O4 (Fd-3m): cohesive energy 6.101 eV per atom.", "Measured on MgAl2O4 (spinel, Fd-3m): density 3.583 g/cm³ (299 K, X-ray diffraction).", "Measured on MgAl2O4 (Fd-3m): density 3.58 g/cm³ (293 K).", "Measured on MgAl2O4 (spinel, Fd-3m): density 3.55 g/cm³.", "Measured on MgAl2O4 (cubic, Fd-3m): formation enthalpy -3.428 eV/atom.", "Measured on MgAl2O4 (Fd-3m): formation enthalpy -2299.9 kJ/mol (298 K).", "Measured on MgAl2O4 (Fd-3m): formation enthalpy -2299 kJ/mol (298 K, NIST-JANAF thermochemical tables).", "Measured on MgAl2O4 (Fd-3m): volume 9.87 Å³/atom (diffraction)."], "structure": {"cell": {"a": 5.714, "c": 56.018}, "sites": [["Mg", "3a", 0, 0, 0], ["Mg", "3a", 0, 0, 0.0605], ["Mg", "3a", 0, 0, 0.2493], ["Mg", "3a", 0, 0, 0.3112], ["Mg", "3a", 0, 0, 0.4044], ["Mg", "3a", 0, 0, 0.4989], ["Mg", "3a", 0, 0, 0.5618], ["Mg", "3a", 0, 0, 0.8117], ["Al", "3a", 0, 0, 0.1558], ["Al", "3a", 0, 0, 0.6554], ["Al", "3a", 0, 0, 0.7496], ["Al", "3a", 0, 0, 0.9056], ["Al", "9b", 0.1645, 0.8355, 0.1139], ["Al", "9b", 0.164, 0.836, 0.3634], ["Al", "9b", 0.1664, 0.8336, 0.8639], ["Al", "9b", 0.1666, 0.8334, 0.6139], ["O", "3a", 0, 0, 0.0961], ["O", "3a", 0, 0, 0.2145], ["O", "3a", 0, 0, 0.3453], ["O", "3a", 0, 0, 0.4635], ["O", "3a", 0, 0, 0.5962], ["O", "3a", 0, 0, 0.7174], ["O", "3a", 0, 0, 0.8463], ["O", "3a", 0, 0, 0.9648], ["O", "9b", 0.146, 0.854, 0.6774], ["O", "9b", 0.1484, 0.8516, 0.9274], ["O", "9b", 0.149, 0.851, 0.1774], ["O", "9b", 0.1631, 0.8369, 0.4282], ["O", "9b", 0.1795, 0.8205, 0.0481], ["O", "9b", 0.1849, 0.8151, 0.2999], ["O", "9b", 0.1848, 0.8152, 0.5501], ["O", "9b", 0.1857, 0.8143, 0.8004]], "relaxed_in": "r²SCAN", "before_relaxation": {"source": "a calculated one from the Materials Project", "space_group": "R3m", "cell": {"a": 5.71, "c": 55.979}, "sites": [["Mg", "3a", 0, 0, 0], ["Mg", "3a", 0, 0, 0.0605], ["Mg", "3a", 0, 0, 0.2492], ["Mg", "3a", 0, 0, 0.3112], ["Mg", "3a", 0, 0, 0.4045], ["Mg", "3a", 0, 0, 0.4988], ["Mg", "3a", 0, 0, 0.5617], ["Mg", "3a", 0, 0, 0.8116], ["Al", "3a", 0, 0, 0.1558], ["Al", "3a", 0, 0, 0.6554], ["Al", "3a", 0, 0, 0.7496], ["Al", "3a", 0, 0, 0.9055], ["Al", "9b", 0.1645, 0.8355, 0.1139], ["Al", "9b", 0.164, 0.836, 0.3634], ["Al", "9b", 0.1664, 0.8336, 0.8638], ["Al", "9b", 0.1666, 0.8334, 0.6138], ["O", "3a", 0, 0, 0.0961], ["O", "3a", 0, 0, 0.2144], ["O", "3a", 0, 0, 0.3454], ["O", "3a", 0, 0, 0.4635], ["O", "3a", 0, 0, 0.5962], ["O", "3a", 0, 0, 0.7174], ["O", "3a", 0, 0, 0.8462], ["O", "3a", 0, 0, 0.9647], ["O", "9b", 0.1459, 0.8541, 0.6775], ["O", "9b", 0.1483, 0.8517, 0.9273], ["O", "9b", 0.1488, 0.8512, 0.1773], ["O", "9b", 0.1631, 0.8369, 0.4282], ["O", "9b", 0.1795, 0.8205, 0.0481], ["O", "9b", 0.185, 0.815, 0.2999], ["O", "9b", 0.1849, 0.8151, 0.55], ["O", "9b", 0.1858, 0.8142, 0.8004]]}}, "notes_on_the_results": {"notes": ["Through its 4 to 6 O, each Mg shares edges with 0 to 6 Al, and corners with 0 to 3 Mg (Mg–O–Mg 118°) and 3 to 12 Al. Through its 4 to 6 O, each Al shares edges with 0 to 1 Mg and 0 to 6 Al, and corners with 3 to 6 Mg and 0 to 9 Al (Al–O–Al 125°).", "The crystal lies 7 meV per atom above another structure of this formula, a measured one (COD 9005807) in space group Fd-3m. That structure has a formation energy of −3.254 eV per atom and 9.4 Å³ per atom, and is listed with 14 atoms in its primitive cell. On its own mesh of k-points, that structure's gap is 6.2 eV in r²SCAN.", "No moments survive from a start with parallel spins.", "The band gap is direct, at Γ. The valence bands are as high at a point near k = (0.14, 0, 0), to within 0.01 eV. Here k is in the reciprocal axes of the conventional cell."]}, "run_times": {"relaxation_and_ground_state": ["The learned potential PET-MAD, first guess at the structure, which DFT may not use (56 atoms): 18 s on 4 vCPUs (AMD EPYC).", "r²SCAN single point, 2 runs (56 atoms): 15 s (16 k-points, spin-polarised) and 19 s (100 k-points) on 16 vCPUs (AMD EPYC).", "r²SCAN relaxation (56 atoms, 16 k-points, 5 steps): 11 s on 16 vCPUs (AMD EPYC).", "r²SCAN single point with band energies, 2 runs (56 atoms, 16 k-points): 14 s (bands at 14 k-points) and 19 s (bands at 23 k-points) on 16 vCPUs (AMD EPYC).", "Together these used 22 vCPU-minutes."]}}